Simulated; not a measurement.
{"formula": "La2NiAu", "space_group": "Pmc2_1", "property": "electric field gradients and quadrupole couplings", "method": {"name": "r²SCAN", "program": "our DFT code", "known_error": "These runs use's own PAW data, which differ from the ground state's."}, "notes": ["The gradients are for atoms at rest. Vzz is the tensor's principal value of largest size. A coupling is the size of eQVzz/h, for the isotope's tabulated quadrupole moment Q (Stone, IAEA, INDC(NDS)-0833, 2021). A site's number counts its element's sites in the structure's order.", "Spin–orbit coupling is left out, which can move the gradients at and beside Au. In our tests it moved some heavy elements' by next to nothing, and Bi's in Bi₂Se₃ by over half."], "caution": "Some of these results are doubtful; see the notes after them.", "values": {"sites": {"La1": {"Vzz_1e21_V_per_m2": 9.13, "asymmetry": 0.12, "isotope": "139La", "quadrupole_coupling_size_MHz": 45.5, "highest_NQR_line_MHz": 9.73}, "La2": {"Vzz_1e21_V_per_m2": 8.67, "asymmetry": 0.93, "isotope": "139La", "quadrupole_coupling_size_MHz": 43.2, "highest_NQR_line_MHz": 8.39}, "Ni": {"Vzz_1e21_V_per_m2": -2.95, "asymmetry": 0.12, "isotope": "61Ni", "quadrupole_coupling_size_MHz": 11.6, "highest_NQR_line_MHz": 5.79}, "Au": {"Vzz_1e21_V_per_m2": -22.2, "asymmetry": 0.72, "Vzz_axis": "along a", "isotope": "197Au", "quadrupole_coupling_size_MHz": 293, "highest_NQR_line_MHz": 158}}}, "structure": {"cell": {"a": 4.661, "b": 5.759, "c": 7.552}, "sites": [["La", "2a", 0, 0.1337, 0], ["La", "2b", 0.5, 0.3898, 0.3678], ["Ni", "2a", 0, 0.3865, 0.6388], ["Au", "2b", 0.5, 0.1131, 0.7172]], "relaxed_in": "r²SCAN", "starting_structure": "a calculated one from the Open Quantum Materials Database"}, "ground_state": {"method": "r²SCAN", "program": "our DFT code", "energy_above_hull_meV_per_atom": 33, "magnetic_order": "none"}, "notes_on_the_results": {"notes": ["By Löwdin's projections in our DFT code, Au's d orbitals hold 9.55 electrons, and dxy + dx²−y² − (dxz + dyz)/2 − dz² is 0.00, with z along the axis of Vzz. These counts move charge from anions to cations, so they compare only between sites with like neighbours, and to about 0.03 electron. A positive imbalance makes Vzz more positive, but uneven p orbitals, which aren't counted, often outweigh it.", "The gradient at Au is less sure than the known error says. Those of linear gold(I) were 11 to 38% too small, and those of square-planar gold(III) up to 1.9 mm/s off, most of all where the measured one is near zero.", "The gradient at Ni is less sure than the known error says. In our repeats of gradients over 0.3 × 10²¹ V/m² that passed our other checks, our DFT code's and VASP's sizes differed by over a quarter at 17 of 48 sites of Ni, against 4% of the sites of most other elements.", "At La1, La2 and Ni, a coarser mesh of k-points may change the gradient by up to a quarter, or by 0.04 × 10²¹ V/m² where it is small.", "Where the asymmetry is near 1, Vzz's sign and axis say little.", "The remaining notes are on the crystal's structure and ground state.", "The crystal lies 33 meV per atom above another structure of this formula, one built by analogy with a form of La₂NiSb, in space group Pnma."]}, "run_times": {"this_property": ["Our DFT code, r²SCAN single point with electric field gradients (8 atoms, 1,920 k-points): 46 s on 16 vCPUs (Intel Xeon).", "Our DFT code, r²SCAN single point with electric field gradients on a coarser k-mesh as a check (8 atoms, 980 k-points): 2.1 min on 4 vCPUs (Intel Xeon).", "Our DFT code, r²SCAN single point (8 atoms, 480 k-points): 77 s on 4 vCPUs (AMD EPYC).", "Together these used 26 vCPU-minutes."]}}